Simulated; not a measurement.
{"formula": "Ni2MnGa", "space_group": "I4/mmm", "property": "magnetocrystalline anisotropy and orbital moments", "method": {"name": "r²SCAN with spin–orbit coupling, in the projected form, by second variation, summed by tetrahedra", "program": "dft", "known_error": "On 20 ferromagnetic metals in our tests, given their measured structures and orders, it had the measured easy direction for 16 and the anisotropy constant within a factor of two for 10, but another order can reverse its sign. r²SCAN has no unique form for spins that can tilt. On 60 random magnets with small cells, in the DFT code but with smearing, older PAW data and coarser k-meshes, the spin–orbit part in its multicollinear form, which we trust less, differed from the projected form's by a median of 21%, and had the other sign for 6. In the projected form, second variation came within 10% of self-consistent runs for 56 of the 58 of those that had both."}, "notes": ["The anisotropy is for 0 K, and includes the dipolar energy. We haven't tested the orbital moments against measurements.", "The remaining notes are on the crystal's structure and ground state.", "r²SCAN can give a metal moments that are too large, or that the real one lacks, and can choose the wrong order."], "values": {"anisotropy_constant_MJ_per_m3": -0.33, "anisotropy_energy_meV_per_magnetic_atom": -0.033, "easy_plane_at_right_angles_to": "c", "direction_is_clear_of_the_k_point_error": true, "field_that_turns_it_out_of_the_plane_T": 0.71, "spin_magnetisation_T": 1.16, "orbital_moments_μB": {"spins along c": {"Ni": 0.038, "Mn": 0.018}, "spins along a": {"Ni": 0.026, "Mn": 0.016}}}, "measured": ["Measured on Ni2MnGa (martensite): magnetic anisotropy constant 0.117 MJ/m³ (single crystal, uniaxial constant Ku, martensite phase).", "Measured on Ni2MnGa (martensite): magnetic anisotropy constant 0.117 MJ/m³.", "Measured on Ni2MnGa (Heusler, Fm-3m): saturation magnetisation 0.603 T (290 K).", "Measured on Ni2MnGa (14M martensite): saturation magnetisation 0.603 T (nominal composition)."], "structure": {"cell": {"a": 3.88, "c": 6.371}, "sites": [["Ni", "4d", 0, 0.5, 0.25], ["Mn", "2a", 0, 0, 0], ["Ga", "2b", 0, 0, 0.5]], "relaxed_in": "r²SCAN", "starting_structure": "a calculated one from the Materials Project"}, "ground_state": {"method": "r²SCAN", "program": "dft", "energy_above_hull_meV_per_atom": 0, "magnetic_order": "ferromagnetic"}, "notes_on_the_results": {"notes": ["Spin–orbit coupling is added to the collinear state by second variation. In r²SCAN the spin moments within atomic spheres are Ni 0.60, Mn 3.63, Ga −0.04 μB. The magnetic atoms are taken to be those of Ni and Mn.", "The spins lie in the plane at right angles to c. Along c they cost 0.0325 meV per magnetic atom more, so K = −0.326 MJ/m³, to within about 0.012 from the k-points and how they are summed.", "In meV per magnetic atom, the energy along a less that along c is made of −0.0353 from spin–orbit coupling in second variation with smearing, −0.0007 from removing the smearing and +0.0035 from the dipolar fields between the atoms (without a sample's shape). Half the change in each element's spin–orbit energy is Ni −0.0214, Mn −0.0068, Ga −0.0075. That splits what two elements cause together equally between them, and would add up to the first part if second order were exact.", "Orbital moments are means over a site's atoms, projected on orthogonalised (Löwdin) atomic orbitals, in second variation, and positive where parallel to the atom's spin.", "As a magnet it has no easy axis, and so no magnetic hardness.", "The dipolar part is summed over the spin density of the run without spin–orbit coupling. It leaves out each atom's field on itself, taking an atom to be all the points that lie nearest to it.", "In its projected form, r²SCAN sees the spin density only along the direction that is being tested, so a tilt of the spins away from that direction has no exchange field.", "The finest k-mesh has 6,912 points. The directions' energies are summed on it by tetrahedra, which have no smearing but converge more slowly with the k-mesh. The density, the spin and orbital moments and the elements' shares have a Gaussian smearing of 0.1 eV. The PAW data and the cutoff, of 528 eV, are the defaults of the DFT code."]}, "run_times": {"this_property": ["r²SCAN single point (4 atoms, 864 k-points, spin-polarised): 19 s on 4 vCPUs (Intel Xeon).", "NumPy and SciPy, dipolar sum over the spin density: 3 s on 4 vCPUs (Intel Xeon).", "r²SCAN single point with force-theorem magnetic anisotropy, continued from the converged state (4 atoms, 864 k-points, 6,912-point k-mesh for the non-self-consistent bands, spin-polarised): 2.1 min on 4 vCPUs (Intel Xeon).", "Together these used 9.9 vCPU-minutes."]}}